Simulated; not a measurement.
{"formula": "Hf2GeSb", "space_group": "R3m", "property": "relaxed structure and formation energy", "method": {"name": "r²SCAN", "program": "dft", "known_error": "On compounds other than oxides and halides in our tests, it missed measured formation enthalpies by 0.06 eV per atom and volumes by 1.6% on average. Its competing phases and elements may have used any of our builds. Put on one zero, their energies agreed within 0.13 meV per atom in nine of ten, but about one magnetic run in fifty ended in another state."}, "notes": ["A learned potential took the relaxation's first steps, and DFT finished it. No distortion of lower symmetry was looked for, except any that an order of spins or orbitals brings, so the crystal may be unstable against one.", "The values with spin–orbit coupling rest on a further run, with no atom moved. All the others leave it out.", "The hull is built from a list of measured and predicted phases of these elements, in the same method. Most of those were relaxed by a learned potential and then loosely by DFT, which in a few left the potential's cell as it was.", "In our tests the cohesive energies of 22 transition metals missed by 0.4 eV per atom on average, and a compound carries its elements' errors in proportion.", "The states at the Fermi level are averaged over about 0.1 eV.", "A label such as Hf1 counts that element's sites, in the structure's order.", "The formation energy is relative to hcp Hf, diamond Ge and rhombohedral Sb."], "caution": "Some of these results are doubtful; see the notes after them.", "values": {"formation_energy_eV_per_atom": -0.615, "energy_above_hull_meV_per_atom": 87, "cohesive_energy_eV_per_atom": 5.4, "band_gap_eV": 0.0, "states_at_fermi_level_per_eV_per_atom": 0.5, "unenhanced_sommerfeld_coefficient_mJ_per_K2_per_mol_of_atoms": 1.17, "density_g_per_cm3": 10.37, "volume_Å3_per_atom": 22.07, "magnetic_order": "none", "formation_energy_with_spin_orbit_eV_per_atom": -0.617, "band_gap_with_spin_orbit_eV": 0.0, "states_at_fermi_level_with_spin_orbit_per_eV_per_atom": 0.51, "dimensions_of_bonding": 3, "is_polar": true, "nearest_neighbours_Å": {"Hf–Ge": 2.66, "Hf–Sb": 2.93}, "neighbours": {"Hf1": "3 Ge at 2.72 Å and 3 Sb at 2.93 Å", "Hf2": "3 Ge at 2.66 Å and 3 Sb at 2.94 Å", "Ge": "6 Hf (3 at 2.66 and 3 at 2.72 Å) [octahedron, angles 87 to 95°]", "Sb": "6 Hf (3 at 2.93 and 3 at 2.94 Å) [trigonal prism]"}, "shortest_distances_of_other_pairs_Å": {"Ge–Sb": 3.39, "Hf–Hf": 3.69, "Ge–Ge": 3.91, "Sb–Sb": 3.91}, "lowest_mixture_of_other_formulas": [{"formula": "Hf5Ge4", "space_group": "Pnma", "share_of_atoms": 0.562, "formation_energy_eV_per_atom": -0.763, "structure_is_from": "the Materials Project"}, {"formula": "HfSb", "space_group": "Cmcm", "share_of_atoms": 0.219, "formation_energy_eV_per_atom": -0.624, "structure_is_from": "the Materials Project"}, {"formula": "Hf5Sb9", "space_group": "P4/n", "share_of_atoms": 0.219, "formation_energy_eV_per_atom": -0.498, "structure_is_from": "the Materials Project"}], "energy_above_that_mixture_meV_per_atom": 59}, "structure": {"cell": {"a": 3.909, "c": 20.014}, "sites": [["Hf", "3a", 0, 0, 0], ["Hf", "3a", 0, 0, 0.1877], ["Ge", "3a", 0, 0, 0.591], ["Sb", "3a", 0, 0, 0.7603]], "relaxed_in": "r²SCAN", "before_relaxation": {"source": "a calculated one from the Alexandria database", "space_group": "R3m", "cell": {"a": 3.904, "c": 20.243}, "sites": [["Hf", "3a", 0, 0, 0], ["Hf", "3a", 0, 0, 0.1877], ["Ge", "3a", 0, 0, 0.5913], ["Sb", "3a", 0, 0, 0.7605]]}}, "notes_on_the_results": {"notes": ["The crystal lies 87 meV per atom above another structure of this formula, one built by analogy with a form of Hf₂SbP, in space group P6_3/mmc. That structure has a formation energy of −0.702 eV per atom and 21.9 Å³ per atom, and is listed with 8 atoms in its primitive cell. On its own mesh of k-points, that structure's gap is zero in r²SCAN.", "No lower state came from starting with parallel or opposed spins. The first, coarse run had moments, which died in the relaxation."]}, "run_times": {"relaxation_and_ground_state": ["The learned potential PET-MAD, first guess at the structure, which DFT may not use (4 atoms): 10 s on 4 vCPUs (AMD EPYC).", "r²SCAN single point, 8 runs: from 6 s (4 atoms, 392 k-points, light settings) to 56 s (8 atoms, 196 k-points, spin-polarised, light settings) on 4 vCPUs (Intel Xeon), summing to 3.2 min.", "r²SCAN relaxation, 2 runs (4 atoms, 500 k-points, spin-polarised, 5 steps): 32 to 33 s each on 4 vCPUs (Intel Xeon).", "r²SCAN relaxation (4 atoms, 2,916 k-points, 5 steps): 20 s on 16 vCPUs (Intel Xeon).", "r²SCAN single point with band energies (4 atoms, 500 k-points, bands at 266 k-points): 22 s on 4 vCPUs (Intel Xeon).", "r²SCAN single point with density of states (4 atoms, 1,728 k-points): 55 s on 4 vCPUs (Intel Xeon).", "r²SCAN+SOC single point with density of states (4 atoms, 1,728 k-points): 31 s on 16 vCPUs (Intel Xeon).", "Together these used 36 vCPU-minutes."]}}